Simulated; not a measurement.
{"formula": "AgNiTe", "space_group": "P4/nmm", "property": "optical response and colour of a metal", "method": {"name": "r²SCAN", "program": "dft", "known_error": "In our tests on 21 metals, its reflectance near 633 nm missed the measured one by 4 percentage points in the median, but by 19 to 28 in copper, TiN and AuAl₂, and in an earlier test by 38 in VN."}, "notes": ["The spectrum is that of independent particles, without local fields or spin–orbit coupling. The free electrons' damping isn't calculated, but taken as 0.1 eV. The transitions between bands are smeared by 0.1 eV, and their lifetimes, which would smooth peaks and dips, are left out.", "A reflectance is a flat surface's at normal incidence, and the colour is that of its mirror reflection in daylight. They and ε are means over polarisations. The film is free-standing and has that mean ε, and the sunlight is AM1.5G. The sphere is far smaller than the wavelength, and a value for a range is a mean over photon energy.", "r²SCAN puts the filled d bands of Ag too high, so any transitions from them begin too low, in a true metal by some tenths of an eV.", "The lowest plasmon is taken as the first energy at which ε₁ rises through zero with an ε₂ under 2, or under 5 if that zero is sharp. The strongest peak of energy loss can lie far higher. Over 8 eV ε₁ often grazes zero, so the plasmon can be many eV wide, and another zero could have counted. Its energy hasn't been tested against measurement."], "values": {"unscreened_plasma_energy_of_free_electrons_eV": 4.17, "least_unscreened_plasma_energy_over_polarisations_eV": 3.64, "polarisation_of_plasmon_and_onset": "across c", "lowest_plasmon_eV": 14.41, "interband_onset_eV": null, "reflectance_percent": {"450 nm": 47, "550 nm": 41, "633 nm": 33, "650 nm": 32}, "permittivity_at_633_nm": {"ε1": 8.6, "ε2": 7.3}, "interband_ε2": {"0.5 eV": 37, "0.75 eV": 21, "1 eV": 8.5, "1.25 eV": 4.3, "1.5 eV": 5.1, "2 eV": 7.3, "3 eV": 13, "5 eV": 12}, "colour_CIELAB": {"L*": 69, "a*": -5, "b*": -8, "C*": 9}, "sunlight_absorbed_by_an_opaque_piece_percent": 54, "daylight_through_a_10_nm_film_percent": 35, "width_of_hyperbolic_range_eV": 0.0, "absorption_of_a_small_sphere_in_water_um2_per_um3": {"400 to 700 nm": 12, "700 to 1350 nm": 12}, "mean_interband_ε2_from_800_to_2500_nm": 13}, "structure": {"origin_choice": 2, "cell": {"a": 4.263, "c": 6.155}, "sites": [["Ag", "2c", 0.25, 0.25, 0.285], ["Ni", "2a", 0.75, 0.25, 0], ["Te", "2c", 0.25, 0.25, 0.7527]], "relaxed_in": "r²SCAN", "starting_structure": "a calculated one from the Alexandria database"}, "ground_state": {"method": "r²SCAN", "program": "dft", "energy_above_hull_meV_per_atom": 111, "magnetic_order": "none"}, "notes_on_the_results": {"notes": ["The free electrons' plasma energy is 4.17 eV (4.4 across c and 3.6 along c). The plasmon is given for light polarised across c, where the crystal conducts best. That polarisation's ε₁ first rises through zero at 1.34 eV, but with an ε₂ of 5.6 that is too damped to count as a plasmon. The lowest zero that is sharp, or has little loss, is the plasmon at 14.41 eV. By axis, the lowest plasmons are: none under 8 eV (a zero at 1.34 eV is too damped) across c and 1.37 eV along c.", "Up to 8 eV, the mean ε₂ of the transitions between bands has local peaks of 17 at 2.6 eV and 13 at 4.9 eV. For light polarised across c, the ε₂ of the transitions between bands is already over 1 at 0.3 eV, the lowest energy that is looked at, so no onset is given. A clear window, in which it stays under 1 just above the plasmon, is looked for only where the plasmon lies under 5 eV.", "At 633 nm, depending on the polarisation, it reflects 34% across c and 29% along c, a contrast of 5 points.", "Between 0.5 and 5 eV, a small sphere of it in water absorbs with its most prominent peak at 1.29 eV, where its cross-section for each volume is 31 μm² per μm³ and ε is −3.2 + 3.0i for the polarisation that absorbs most. By 5 eV that cross-section has risen further, to 38. The sphere's plasmon needs ε₁ near −3.5 and a small ε₂.", "From 2.87 eV to 3.41 eV, ε₁ is negative for one polarisation and positive for another, and that is the widest of several such stretches. But to count as hyperbolic it has to be larger in size than ε₂ in both, and no such range is 0.05 eV wide. Within that stretch it comes nearest at 3.16 eV, where ε is −1.9 + 10i across c and 4.5 + 10i along c."]}, "run_times": {"this_property": ["r²SCAN single point with independent-particle optics (6 atoms, 490 k-points, 245-point k-mesh for the optics, 98 bands, k·p interpolation between the k-points): 19 s on 4 vCPUs (AMD EPYC)."]}}